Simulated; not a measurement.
{"formula": "Zn2PaI8", "space_group": "C2/m", "property": "band gap", "method": {"name": "HSE06, without phonons or spin–orbit coupling", "program": "dft", "known_error": "We have no test on such magnets, and in our tests on four magnetic dioxides of actinides HSE06 missed the measured gap by 0.3 eV on average."}, "notes": ["Whether the gap is direct is judged in the zone of the magnetic cell, which is twice as large as the crystal's primitive cell and folds its bands.", "Spin–orbit coupling, which is left out, splits a partly filled f shell, and may change this gap markedly.", "The remaining notes are on the crystal's structure and ground state.", "Few compounds of Pa have been made, so a missing competing phase is likelier than usual.", "A partly filled 5f shell has several states in r²SCAN, and a calculation can end in one that is up to 0.1 eV per atom above the lowest, with another gap and another ranking of the magnetic orders.", "r²SCAN puts the filled 5f levels of protactinium too high and the empty ones too low, so the real gap may be much wider than r²SCAN's, as it was by 1.5 to 2 eV in our tests of three dioxides.", "r²SCAN+rVV10 can choose the wrong magnetic order, or give one to a crystal that really has none."], "caution": "The crystal's structure or ground state is in some doubt; see the notes after the results.", "values": {"band_gap_eV": 3.18, "gap_type": "direct", "least_direct_gap_eV": 3.18, "band_gap_with_spin_orbit_eV": null}, "structure": {"cell": {"a": 9.568, "b": 11.45, "c": 10.565, "beta": 113.45}, "sites": [["Zn", "4i", 0.0272, 0, 0.3558], ["Pa", "2a", 0, 0, 0], ["I", "4i", 0.2302, 0, 0.6101], ["I", "4i", 0.3256, 0, 0.0515], ["I", "8j", 0.0565, 0.1875, 0.2257]], "relaxed_in": "r²SCAN+rVV10", "starting_structure": "a calculated one from the Alexandria database"}, "ground_state": {"method": "r²SCAN+rVV10", "program": "dft", "energy_above_hull_meV_per_atom": 56, "band_gap_eV": 1.1, "band_gap_with_spin_orbit_eV": 0.92, "magnetic_order": "antiferromagnetic", "kind_of_order_is_decided_in_this_method": false}, "notes_on_the_results": {"notes": ["HSE06 with spin–orbit coupling isn't set up here for magnets. The change that the coupling makes in r²SCAN+rVV10 would leave a gap of 3.00 eV, but what it does to this partly filled shell there needn't hold in HSE06.", "The remaining notes are on the crystal's structure and ground state.", "The ground state's moments on protactinium are the spins alone, without the orbital moments that spin–orbit coupling brings. The real moments on protactinium, and their order, may be quite different, or they may vanish.", "The magnetic order is undecided, since the lowest states are too close to rank with confidence. The spins lie 7.5 Å or more apart and hardly couple, so they would be paramagnetic at all but the lowest temperatures.", "The ground state's band edges weren't searched for again with spin–orbit coupling, so its gap with that may be too wide."]}, "run_times": {"this_property": ["HSE06 single point with band energies, 2 runs (22 atoms, 6 k-points, bands at 7 k-points, spin-polarised): 13 to 16 min each on 32 vCPUs (AMD EPYC).", "PBEsol+U single point, 2 runs (22 atoms, 4 k-points, spin-polarised): 25 to 40 s each on 4 vCPUs (AMD EPYC).", "PBEsol+U search for the lowest filling of the orbitals (22 atoms, 4 k-points, spin-polarised, light settings): 2.8 min on 4 vCPUs (AMD EPYC).", "Together these used 15 vCPU-hours."]}}